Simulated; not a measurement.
{"formula": "ZrTiAu2Ge4", "space_group": "P4mm", "property": "optical response and colour of a metal", "method": {"name": "r²SCAN", "program": "dft", "known_error": "In our tests on 21 metals, its reflectance near 633 nm missed the measured one by 4 percentage points in the median, but by 19 to 28 in copper, TiN and AuAl₂, and in an earlier test by 38 in VN."}, "notes": ["The spectrum is that of independent particles, without local fields or spin–orbit coupling. The free electrons' damping isn't calculated, but taken as 0.1 eV. The transitions between bands are smeared by 0.1 eV, and their lifetimes, which would smooth peaks and dips, are left out.", "A reflectance is a flat surface's at normal incidence, and the colour is that of its mirror reflection in daylight. They and ε are means over polarisations. The film is free-standing and has that mean ε, and the sunlight is AM1.5G. The sphere is far smaller than the wavelength, and a value for a range is a mean over photon energy.", "r²SCAN puts the filled d bands of Au too high, so any transitions from them begin too low, in a true metal by some tenths of an eV.", "The lowest plasmon is taken as the first energy at which ε₁ rises through zero with an ε₂ under 2, or under 5 if that zero is sharp. The strongest peak of energy loss can lie far higher. Over 8 eV ε₁ often grazes zero, so the plasmon can be many eV wide, and another zero could have counted. Its energy hasn't been tested against measurement."], "structure": {"cell": {"a": 3.871, "c": 9.306}, "sites": [["Zr", "1a", 0, 0, 0], ["Ti", "1b", 0.5, 0.5, 0.4509], ["Au", "2c", 0.5, 0, 0.7174], ["Ge", "1a", 0, 0, 0.509], ["Ge", "1b", 0.5, 0.5, 0.9299], ["Ge", "2c", 0.5, 0, 0.2348]], "relaxed_in": "r²SCAN", "starting_structure": "a calculated one from the Open Quantum Materials Database"}, "values": {"unscreened_plasma_energy_of_free_electrons_eV": 3.89, "least_unscreened_plasma_energy_over_polarisations_eV": 3.56, "polarisation_of_plasmon_and_onset": "across c", "lowest_plasmon_eV": 15.89, "interband_onset_eV": null, "reflectance_percent": {"450 nm": 55, "550 nm": 61, "633 nm": 60, "650 nm": 60}, "permittivity_at_633_nm": {"ε1": -0.65, "ε2": 29}, "interband_ε2": {"0.5 eV": 56, "0.75 eV": 56, "1 eV": 53, "1.25 eV": 39, "1.5 eV": 38, "2 eV": 29, "3 eV": 18, "5 eV": 9.6}, "plasmonic_quality_−ε1/ε2_at_633_nm": 0.02, "colour_CIELAB": {"L*": 82, "a*": -1, "b*": 4, "C*": 4}, "sunlight_absorbed_by_an_opaque_piece_percent": 38, "daylight_through_a_10_nm_film_percent": 16, "width_of_hyperbolic_range_eV": 0.0, "absorption_of_a_small_sphere_in_water_um2_per_um3": {"400 to 700 nm": 12, "700 to 1350 nm": 3.6}, "mean_interband_ε2_from_800_to_2500_nm": 49}, "ground_state": {"method": "r²SCAN", "program": "dft", "energy_above_hull_meV_per_atom": 113, "magnetic_order": "none"}, "notes_on_the_results": {"notes": ["The free electrons' plasma energy is 3.89 eV (4.0 across c and 3.6 along c). The plasmon is given for light polarised across c, where the crystal conducts best. That polarisation's ε₁ first rises through zero at 0.78 eV, but with an ε₂ of 61 that is too damped to count as a plasmon. The lowest zero that is sharp, or has little loss, is the plasmon at 15.89 eV.", "For light polarised across c, the ε₂ of the transitions between bands is already over 1 at 0.3 eV, the lowest energy that is looked at, so no onset is given. A clear window, in which it stays under 1 just above the plasmon, is looked for only where the plasmon lies under 5 eV.", "At 633 nm, by axis, ε is 0.26 + 30i across c and −2.5 + 27i along c.", "The absorption of a small sphere of it in water has no strong, clear peak between 0.5 and 5 eV, but rises to 56 μm² per μm³ by 5 eV. The sphere's plasmon needs ε₁ near −3.5 and a small ε₂.", "From 0.93 eV to 1.25 eV, ε₁ is negative for one polarisation and positive for another, and that is the widest of several such stretches. But to count as hyperbolic it has to be larger in size than ε₂ in both, and no such range is 0.05 eV wide. Within that stretch it comes nearest at 1.18 eV, where ε is −3.3 + 42i across c and 3.5 + 42i along c."]}, "run_times": {"this_property": ["r²SCAN single point with independent-particle optics (8 atoms, 432 k-points, 112 bands, k·p interpolation between the k-points): 96 s on 4 vCPUs (AMD EPYC)."]}}